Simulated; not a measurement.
{"formula": "AgI", "space_group": "F-43m", "property": "the electronic and static permittivities, Born charges and optical vibrations at Γ", "method": {"name": "the dielectric response, starting from the crystal as relaxed in HSE06", "program": "our DFT code", "run_in": "HSE06", "as_run": ["Our DFT code calculated the response to a field and the vibrations at Γ by perturbation theory in HSE06, for the relaxed crystal."], "by_quantity": ["birefringence: HSE06, of the electrons alone, at long wavelengths; in size", "refractive index: HSE06, of the electrons alone, at long wavelengths"], "in_general": "Perturbation theory gives the electronic permittivity and, except in most magnets, the Born charges. Where it can't take the ground state's functional, another stands in. Harmonic vibrations give the ions' part. Against measurements, r²SCAN's electronic permittivity was typically 5% off (HSE06's 2%), at worst 31% high or 66% low, and the top frequency 3%. Across 120 crystals, r²SCAN's static permittivity was typically 4% off below 20, and 21% above. Our DFT code gives the electrons' response and force constants. A repeat uses VASP. Our own scripts take slopes where runs give only forces or Berry phases, impose symmetry and sum rules, find the modes, and apply Gonze and Lee's formulas."}, "notes": ["Our DFT code calculated the response to a field and the vibrations at Γ by perturbation theory in HSE06, for the relaxed crystal."], "structure": {"cell": {"a": 6.625}, "sites": [["Ag", "4a", 0, 0, 0], ["I", "4c", 0.25, 0.25, 0.25]], "relaxed_in": "HSE06", "starting_structure": "a measured one from the Crystallography Open Database"}, "values": {"electronic_permittivity": 4.27, "static_permittivity": 6.5, "refractive_index": 2.067, "birefringence": 0, "lowest_optical_vibration_at_Γ_in_cm⁻¹": 91, "highest_vibration_at_Γ_without_the_longitudinal_shift_in_cm⁻¹": 91, "highest_vibration_at_Γ_with_the_longitudinal_shift_in_cm⁻¹": 112}, "notes_on_the_results": {"notes": ["Electronic permittivity ε∞, with the ions held: 4.27. Well below the gap and above the vibrations, the mean gives a refractive index of 2.067.", "Born charges in e, as means over directions: Ag +1.25, I −1.25.", "Static permittivity, with the ions free and the cell held: 6.47. The ions' part comes from the vibration at 91 cm⁻¹, whose kinetic energy is 54% Ag and 46% I.", "Optical vibrations at Γ, without the longitudinal shift, in cm⁻¹: 91* (×3). Those marked * are infrared-active. With the field that a long polar wave brings, the highest frequency in any direction is 112 cm⁻¹."]}, "run_times": {"this_calculation": ["Our DFT code, HSE06 DFPT Γ-point phonons with their ground state (2 atoms, 6×6×6 k-mesh): 36 s on 16 vCPUs (AMD EPYC).", "Our DFT code, HSE06 single point (2 atoms, 4×4×4 k-mesh): 6 s on 16 vCPUs (AMD EPYC).", "Our DFT code, HSE06 DFPT permittivity and Born charges with their ground state (2 atoms, 4×4×4 k-mesh, 4×4×4 k-mesh for the field's response in a reduced basis, 3×3×3 k-mesh for the exact exchange in that response): 26 s on 16 vCPUs (AMD EPYC).", "Together these used 18 vCPU-minutes."]}}